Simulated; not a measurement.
{"formula": "Ba5SnTe6", "space_group": "C2/m", "property": "point defect", "of": {"defect": "La on Ba's site", "site": ["Ba", "2a", 0, 0, 0]}, "method": {"name": "DD-RSH-CAM supercell at one k-point, with the atoms held where r²SCAN+rVV10 left them after a search in PBEsol, and corrected for its size", "program": "VASP 6.6.1, with our DFT code for the band gap and the permittivities, and pydefect 0.10.1 for the correction", "known_error": "Seventeen donors' levels were 0.19 eV from measured ones on average, but the six deeper than 0.1 eV were 0.4 off and the worst 1.7."}, "notes": ["Charges from +2 to −1 were calculated, in a supercell of 48 atoms whose images lie 12.9 Å apart. There, at one mean-value k-point, away from Γ, VASP relaxed 14 defect structures with PBEsol, and then, with r²SCAN+rVV10, the best at each charge that the defect held. A relaxation stops, often at its first step in the second functional, once it is predicted to gain under 4 meV more in the first or 8 meV in the second, and that gain is counted. One that runs out of steps may have up to 50 meV left. The size correction (after Kumagai and Oba) uses a static permittivity of 24 to 33 by axis. Of three sites it is on the one that is lowest at a charge of +1, by 0.01 and 0.01 eV in PBEsol. Its other charges were started only there, and on another site its levels may differ.", "The remaining notes are on the crystal's structure and ground state.", "The gap in r²SCAN+rVV10 is typically 20 to 30% too narrow, by our tests.", "With spin–orbit coupling a gap in r²SCAN+rVV10 is usually too narrow, so it needn't be nearer the real one than the gap without."], "caution": "Some of these results are doubtful; see the notes after them.", "structure": {"cell": {"a": 8.472, "b": 14.67, "c": 8.472, "beta": 109.51}, "sites": [["Ba", "2a", 0, 0, 0], ["Ba", "4g", 0, 0.3315, 0], ["Ba", "4h", 0, 0.1661, 0.5], ["Sn", "2d", 0, 0.5, 0.5], ["Te", "4i", 0.2618, 0, 0.7429], ["Te", "8j", 0.2403, 0.34, 0.7414]], "relaxed_in": "r²SCAN+rVV10", "starting_structure": "a calculated one from the Alexandria database"}, "values": {"stable_charges": null, "transition_levels": null}, "ground_state": {"method": "r²SCAN+rVV10", "program": "our DFT code", "energy_above_hull_meV_per_atom": 37, "magnetic_order": "none"}, "notes_on_the_results": {"notes": ["VASP then ran DD-RSH-CAM on four of the defect's structures and on the perfect cell, with the atoms held. Those are the states that were stable in r²SCAN or might become so, with any other spin that lay lowest in PBEsol but that neither of the two could hold, and the hybrid hasn't tested any other charge. The valence-band top is the perfect cell's highest level, moved by r²SCAN's step from its k-point to the true top, and the gap of 2.5 eV is DD-RSH-CAM's by our DFT code. These values leave out spin–orbit coupling, which narrows the ground state's gap by 0.13 eV. DD-RSH-CAM's share of exact exchange falls from 100% at short range to 15% at long range, which is the inverse of the crystal's electronic permittivity, and is half way between at 0.4 Å.", "Its levels in DD-RSH-CAM aren't settled, since at a charge of +2 and 0 a carrier has a wide orbital, which in so small a cell gains up to 0.2 eV too much by exchange with itself.", "Counting from the valence-band top, the study from r²SCAN+rVV10's energies, in HSE06's gap of 2.3 eV, has (+1/0) shallow, under 0.01 eV from the conduction-band bottom by a hydrogen-like model.", "These further numbers aren't settled. By DD-RSH-CAM's own states, at +2, +1, 0 and −1, (+2/+1) lies 0.23 eV above the valence-band top, and (+1/0) lies 0.04 eV below the conduction-band bottom. The energy of so spread an electron depends on the cell. At its one k-point, the perfect crystal's lowest empty level lies 0.30 eV above the conduction-band bottom, and the electron gains up to 0.22 eV by exchange with itself. The energy of so spread a hole depends on the cell. At its one k-point, the perfect crystal's highest filled level lies 0.00 eV below the valence-band top, and the hole gains up to 0.22 eV by exchange with itself."]}, "run_times": {"this_property": ["Our DFT code, r²SCAN DFPT permittivity and Born charges with their ground state (12 atoms, 32 k-points, further k-points of its own for the field's response): 38 s on 16 vCPUs (AMD EPYC).", "Our DFT code, RPA@r²SCAN dielectric matrix at one q-point with its ground state (12 atoms, 1 k-point, 2,070 empty bands, 150 eV screening cutoff): 39 s on 16 vCPUs (AMD EPYC).", "Our DFT code, DD-RSH-CAM single point (12 atoms, 3×3×3 k-mesh): 4.0 min on 16 vCPUs (Intel Xeon).", "Our DFT code, DD-RSH-CAM's screened stand-in single point with band energies, 2 runs (12 atoms, 3×3×3 k-mesh): 4.1 min (bands at 1 k-point) and 4.6 min (bands at 4 k-points) on 16 vCPUs (AMD EPYC).", "Our DFT code, r²SCAN single point, 2 runs (12 atoms): 12 s (3×3×3 k-mesh) and 26 s (84 k-points) on 4 vCPUs (AMD EPYC).", "Our DFT code, r²SCAN single point with band energies, 2 runs (12 atoms, 3×3×3 k-mesh): 12 s (bands at 37 k-points) and 16 s (bands at 52 k-points) on 16 vCPUs (AMD EPYC).", "Our DFT code, r²SCAN single point with band energies (12 atoms, 3×3×3 k-mesh, bands at 10 k-points): 16 s on 4 vCPUs (AMD EPYC).", "Our DFT code, HSE06 single point with band energies, 2 runs (12 atoms, 3×3×3 k-mesh): 2.9 min (bands at 1 k-point) and 3.9 min (bands at 4 k-points) on 16 vCPUs (AMD EPYC).", "Our DFT code, r²SCAN single point with band energies (12 atoms, 36 k-points, bands at 4 k-points): 23 s on 4 vCPUs (AMD EPYC).", "Our DFT code, r²SCAN DFPT Γ-point phonons, permittivity and Born charges with their ground state (12 atoms, 32 k-points, further k-points of its own for the field's response): 67 s on 16 vCPUs (AMD EPYC).", "Our DFT code, r²SCAN DFPT Γ-point phonons with their ground state (12 atoms, 5×5×5 k-mesh): 1.8 min on 16 vCPUs (AMD EPYC).", "pydefect, finite-size charge corrections, 18 runs: 2 s each on 4 vCPUs, summing to 36 s.", "Its runs, timed or not, include those on the perfect crystal, and the semilocal search for the defect's structures."]}}